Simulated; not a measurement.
{"formula": "ZnO", "space_group": "P6_3mc", "property": "spontaneous polarisation and its reversal", "method": {"name": "r²SCAN, by the Berry phase along a path from a relaxed non-polar structure, at 0 K", "program": "The DFT code, with our own scripts for that structure, the path, the branch and the barrier", "known_error": "In our tests on 22 ferroelectric phases, the polarisation at 0 K was typically 28% from the one measured at finite temperature and usually too high, by half or more in all five with barriers under 5 meV per atom. At worst it was 6.6 times the measured one in SrBi₂Ta₂O₉ and 3.5 times in Sn₂P₂S₆, or 1.9 and 2.3 times other published values, which we took up only after seeing those misses. No measurement tests the barrier or the field."}, "notes": ["The polarisation is the change from the reference, a non-polar structure halfway to the reversed crystal, on the one branch that the Berry phase follows over 7 points of a path from there to the crystal, which are interpolated and not relaxed. It is the charge that this route carries, and one that moves other atoms, or turns whole molecules, can give another size or the opposite sign.", "The reference was relaxed with its symmetry held, and is given with its own axes, origin and order of sites.", "The reference is the top of the path. Another route could be easier.", "The ideal field comes from the path's steepest slope of the energy against the polarisation, with the whole crystal turning over at once. Real crystals switch at far lower fields, by moving the walls between domains, if they don't break down first.", "Beside a near reference, a far one is taken for the top of the polar well only where a firm path with a low barrier leads to it.", "The remaining notes are on the crystal's structure and ground state.", "A crystal with this formula and space group has been made, but this one began from another, predicted structure, and needn't have the same arrangement of atoms.", "The gap of an oxide of Zn, Cd, In or tetravalent Sn in r²SCAN is often half the real one."], "caution": "Some of these results are doubtful; see the notes after them.", "structure": {"cell": {"a": 3.226, "c": 10.473}, "sites": [["Zn", "2a", 0, 0, 0], ["Zn", "2b", "1/3", "2/3", 0.2502], ["O", "2a", 0, 0, 0.1887], ["O", "2b", "1/3", "2/3", 0.4385]], "relaxed_in": "r²SCAN", "starting_structure": "a calculated one from the Open Quantum Materials Database"}, "values": {"spontaneous_polarisation_μC_per_cm2": 87.2, "switching_barrier_upper_bound_meV_per_atom": 265, "polar_well_depth_upper_bound_meV_per_atom": 265, "ideal_switching_field_upper_bound_MV_per_cm": 114, "its_components_along_the_axes_μC_per_cm2": {"c": 87.2}, "quanta_between_branches_μC_per_cm2": {"c": 178}, "shifts_along_the_polarisation_Å": {"Zn1": 0.64, "Zn2": 0.64, "O1": 0.0, "O2": 0.0}, "reference_band_gap_eV": 0.66, "reference_energy_above_the_crystal_meV_per_atom": 265, "reference_structure": {"space_group": "C2/c", "cell": {"a": 3.206, "b": 6.601, "c": 8.743, "beta": 99.95}, "sites": [["Zn", "4c", 0.25, 0.25, 0], ["Zn", "4e", 0, 0.0299, 0.25], ["O", "4a", 0, 0, 0], ["O", "4e", 0, 0.7177, 0.25]]}}, "ground_state": {"method": "r²SCAN", "program": "dft", "energy_above_hull_meV_per_atom": 0, "magnetic_order": "none"}, "notes_on_the_results": {"notes": ["The shifts of the crystal's sites run from the reference to the crystal, and are measured from the mean of the O atoms. The largest shift in any direction is 0.82 Å, of Zn.", "The path has a gap at every point that was calculated.", "The search went on to far references, which take a large shear, or a shift of over 1.2 Å for some atom or 0.56 Å as a root mean square. Their paths' values are printed only for comparison, since a real crystal may well not switch by so long a route.", "A far one, in space group Fm-3m, lies 98.5 meV per atom above the crystal. Its unrelaxed path's barrier is 164 meV per atom, and it carries 87.2 μC/cm²."]}, "run_times": {"this_property": ["r²SCAN relaxation, 3 runs (8 atoms): from 6 s (128 k-points, 2 steps) to 13 s (96 k-points, 11 steps) on 4 vCPUs (AMD EPYC), summing to 31 s.", "r²SCAN relaxation (8 atoms, 243 k-points, 4 steps): 8 s on 16 vCPUs (AMD EPYC).", "r²SCAN single point, 3 runs: from 4 s (2 atoms, 12×12×12 k-mesh) to 10 s (8 atoms, 480 k-points) on 4 vCPUs (AMD EPYC), summing to 21 s.", "r²SCAN single point with band energies (8 atoms, 300 k-points, bands at 378 k-points): 6 s on 16 vCPUs (AMD EPYC).", "r²SCAN single point with band energies, 3 runs: from 2 s (2 atoms, 432 k-points, bands at 5 k-points) to 9 s (8 atoms, 300 k-points, bands at 10 k-points) on 4 vCPUs (AMD EPYC), summing to 15 s.", "r²SCAN single point with Berry-phase polarisation, 17 runs (8 atoms): from 22 s (980 k-points) to 75 s (845 k-points) on 4 vCPUs (AMD EPYC), summing to 12 min.", "r²SCAN single point with Berry-phase polarisation (8 atoms, 845 k-points): 23 s on 16 vCPUs (AMD EPYC).", "Together these used 64 vCPU-minutes."]}}